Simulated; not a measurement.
{"formula": "FeGaCl6", "space_group": "Cm", "property": "magnetic ground state among collinear orders", "method": {"name": "r²SCAN+U+rVV10 (U = 2.5 eV on Fe)", "program": "dft", "known_error": "On oxides and halides with a U in our tests, it told rightly whether a magnet has a net moment or is an antiferromagnet in 158 of 184, missed measured ordered moments by 0.3 μB on average, and gave an order to 10 of 11 that really have none. Its competing phases and elements may have used any of our builds. Put on one zero, their energies agreed within 0.13 meV per atom in nine of ten, but about one magnetic run in fifty ended in another state."}, "notes": ["The moments are spins alone, and a site's is that within a sphere whose radius is about 0.4 of its atom's shortest bond.", "A label such as Cl3 counts that element's sites, in the structure's order.", "In our tests on five chlorides and bromides, the gap in r²SCAN with a U was up to 1.5 eV too narrow."], "caution": "Some of these results are doubtful; see the notes after them.", "values": {"magnetic_order": "antiferromagnetic", "kind_of_order_is_decided_in_this_method": true, "net_moment_μB_per_formula_unit": 0.0, "site_moments_μB": {"Fe": [3.85, -3.85], "Cl3": [0.2, -0.2], "Cl4": [0.18, -0.18], "Cl5": [0.09, -0.09]}, "list_of_orders": [{"order": "the ground state's order (spins opposed in none of the Fe–Fe pairs at 6.74 Å, all at 6.85 Å, all at 6.89 Å and none at 6.93 Å)", "energy_meV_per_magnetic_atom": -4.1}, {"order": "spins opposed in none of the Fe–Fe pairs at 6.74 Å, none at 6.85 Å, all at 6.89 Å and all at 6.93 Å", "energy_meV_per_magnetic_atom": -3.3}, {"order": "spins opposed in all of the Fe–Fe pairs at 6.74 Å, half at 6.85 Å, half at 6.89 Å and all at 6.93 Å", "energy_meV_per_magnetic_atom": -3.3}, {"order": "spins opposed in all of the Fe–Fe pairs at 6.74 Å, half at 6.85 Å, half at 6.89 Å and none at 6.93 Å", "energy_meV_per_magnetic_atom": -2.7}, {"order": "parallel spins", "energy_meV_per_magnetic_atom": 0}]}, "structure": {"cell": {"a": 11.925, "b": 6.742, "c": 6.931, "beta": 125.12}, "sites": [["Fe", "2a", 0, 0, 0], ["Ga", "2a", 0.3164, 0, 0.4648], ["Cl", "2a", 0.3563, 0, 0.8063], ["Cl", "2a", 0.4774, 0, 0.4211], ["Cl", "2a", 0.8252, 0, 0.0115], ["Cl", "2a", 0.9695, 0, 0.6619], ["Cl", "4b", 0.1598, 0.243, 0.2415]], "relaxed_in": "r²SCAN+U+rVV10 (U = 2.5 eV on Fe)", "starting_structure": "a calculated one from the Open Quantum Materials Database"}, "ground_state": {"method": "r²SCAN+U+rVV10", "program": "dft", "energy_above_hull_meV_per_atom": 56}, "notes_on_the_results": {"notes": ["By their coarse meshes of k-points, the list's energies can be several meV off.", "Spins are parallel out to 6.74 Å, and opposed in all of the Fe–Fe pairs at 6.85 Å and in all at 6.89 Å. The spins form alternating (100) layers, 4.9 Å apart. With its spins parallel, the net moment is 5.00 μB per formula unit, which counts the spin outside the spheres too.", "This is the lowest state found from seven collinear starts. The list's distances and energies, per Fe, are from rougher runs with fewer k-points, on the structure relaxed from parallel spins. With the full k-points, and relaxed only where that promised a gain, this state lies 4.1 meV per Fe below parallel spins. Relaxing this order promised next to no gain, so its structure is the one to which the parallel start relaxed. The list leaves out further states, from −2.1 up."]}}